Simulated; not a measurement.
{"formula": "WOCl3", "space_group": "P4_2/mnm", "property": "lattice thermal conductivity", "of": {"temperature_K": 300}, "method": {"name": "harmonic phonons by finite displacements in r²SCAN+U+rVV10", "program": "Our DFT code for the forces and phonopy 4.13 for the interpolation, with our own scripts for the force constants and sums", "known_error": "In our tests of r²SCAN, 11 of 136 crystals with a measured structure had an imaginary mode, and in 7 crystals whose lowest mode was at 20i to 73i cm⁻¹, VASP's lay within 9 cm⁻¹ of it."}, "notes": ["The values leave out spin–orbit coupling.", "The remaining notes are on the crystal's structure and ground state.", "The magnetic orders were compared without spin–orbit coupling, which is strong on W, and can change which is lowest.", "r²SCAN+U+rVV10 can choose the wrong magnetic order, or give one to a crystal that really has none.", "A U can give moments to a compound with one d electron that really has none, as it does the metal SrVO₃, and VO₂, whose ions really pair."], "caution": "Some of these results are doubtful; see the notes after them.", "structure": {"cell": {"a": 10.888, "c": 3.736}, "sites": [["W", "4f", 0.1213, 0.1213, 0], ["O", "4g", 0.391, 0.609, 0], ["Cl", "4g", 0.1086, 0.8914, 0], ["Cl", "8i", 0.1122, 0.3306, 0]], "relaxed_in": "r²SCAN+U+rVV10 (U = 3 eV on W)", "starting_structure": "a calculated one from the Materials Project"}, "values": {"conductivity_W_per_m_K": null}, "ground_state": {"method": "r²SCAN+U+rVV10", "program": "our DFT code", "energy_above_hull_meV_per_atom": 0, "magnetic_order": "antiferromagnetic", "kind_of_order_is_decided_in_this_method": false}, "notes_on_the_results": {"notes": ["No conductivity was calculated, since the Boltzmann equation needs every phonon to be real.", "There are imaginary modes at 3 of the 6 wavevectors that were calculated. The lowest calculated mode is 77i cm⁻¹ at Γ. It has 57% of its kinetic energy on Cl and 40% on W, and moves the atoms mostly along c. Cl moves furthest. So the crystal would distort at 0 K, unless zero-point motion prevents it. Heat can make such a structure stable, which harmonic phonons can't show.", "The remaining notes are on the crystal's structure and ground state.", "The magnetic order is undecided, since the lowest states are too close to rank with confidence.", "The gap depends on the order: in r²SCAN+U+rVV10 and on the same k-points, another state, with a net moment of 1.0 μB per formula unit, has a gap that is 0.38 eV narrower.", "A U works against bonds between atoms of Mo or W, and favours moments in their place. In this crystal, atoms of Mo or W have moments, and their polyhedra share edges or faces. Not all such neighbours really bond. But if these do, their moments, their couplings and the gap may be false, and a form with shorter bonds may be more stable. An oxide may also seem much more stable than it is: of 36 with such moments, the U lowered the energy above the hull in 28, and by over 100 meV per atom in 11.", "The gap in r²SCAN+U+rVV10 may be too narrow, but a U on Mo or W can also open a gap in a crystal that is really a metal."]}, "run_times": {"this_property": ["Our DFT code, r²SCAN+U+rVV10 single point, 46 runs (spin-polarised): from 26 s (20 atoms, 128 k-points) to 2.6 min (40 atoms, 64 k-points) on 16 vCPUs (AMD EPYC), summing to 81 min.", "Our DFT code, PBEsol+U single point, 4 runs (20 atoms, spin-polarised): from 9 s (12 k-points, light settings) to 19 s (24 k-points) on 4 vCPUs (Intel Xeon), summing to 55 s.", "Our DFT code, PBEsol+U search for the lowest filling of the orbitals, 2 runs (20 atoms, 6 k-points, spin-polarised, light settings): 11 to 72 s each on 4 vCPUs (Intel Xeon).", "Our DFT code, PBEsol+U relaxation, 2 runs (20 atoms, spin-polarised): 13 s (80 k-points, 2 steps) and 21 s (24 k-points, 8 steps) on 16 vCPUs (AMD EPYC).", "Our DFT code, PBEsol+U single point with band energies, 2 runs (20 atoms, 80 k-points, spin-polarised): 21 s (bands at 55 k-points) and 31 s (bands at 48 k-points) on 16 vCPUs (AMD EPYC).", "Our DFT code, PBEsol+U DFPT permittivity and Born charges with their ground state (20 atoms, 81 k-points, further k-points of its own for the field's response, spin-polarised): 2.1 min on 16 vCPUs (AMD EPYC).", "phonopy, phonon spectrum and thermal properties from given force constants (20 atoms): 4 s on 4 vCPUs (AMD EPYC).", "phonopy, phonon density of states from given force constants (20 atoms): 2 s on 4 vCPUs (AMD EPYC).", "Together these used 23 vCPU-hours."]}}